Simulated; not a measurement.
{"formula": "ZnBr2", "space_group": "I4_1/acd", "property": "relaxed structure and ground state", "method": {"name": "PBE", "program": "VASP 6.6.1", "in_general": "The crystal is relaxed with density functional theory in VASP, a plane-wave PAW code, using PBE, a GGA functional, with spin. DFT starts from a learned potential's guess (PET-MAD or PET-OMat) where that lies near the starting structure, and from the starting structure too where the guess goes far. A few collinear magnetic orders are tried wherever a moment survives, and the relaxation keeps the starting symmetry unless such an order lowers it. All this is at 0 K, for perfectly ordered crystals, without zero-point energy, spin–orbit coupling, a Hubbard U or long-range dispersion forces. VASP gives the energies, forces and stresses, and our own optimiser moves the atoms and the cell, with the stress corrected for the finite cutoff."}, "structure": {"origin_choice": 2, "cell": {"a": 12.844, "c": 21.439}, "sites": [["Zn", "32g", 0.0839, 0.1246, 0.311], ["Br", "16d", 0, 0.25, 0.0085], ["Br", "16e", 0.1867, 0, 0.25], ["Br", "32g", 0.0411, 0.0313, 0.8754]], "relaxed_in": "PBE", "starting_structure": "a measured one from the Crystallography Open Database", "before_relaxation": {"space_group": "I4_1/acd", "origin_choice": 2, "cell": {"a": 11.389, "c": 21.773}, "sites": [["Zn", "32g", 0.1112, 0.1243, 0.3123], ["Br", "16d", 0, 0.25, 0.0043], ["Br", "16e", 0.2366, 0, 0.25], ["Br", "32g", 0.0135, 0.0028, 0.8754]]}}, "values": {"volume_Å3_per_atom": 36.84, "density_g_per_cm3": 3.38, "formation_energy_eV_per_atom": -0.915, "band_gap_eV": 3.49, "least_direct_gap_eV": 3.49, "magnetic_order": "none"}, "measured": ["Measured at an unlisted temperature: a = 11.389 Å and c = 21.773 Å (Zeitschrift für Kristallographie 166, 189, 1984; COD 8104393). The relaxed volume is 25.2% larger. In the measured cell, the relaxed fractional coordinates put the farthest atom 0.57 Å from its measured place."], "notes_on_the_results": {"notes": ["Relaxed ZnBr₂: space group I4_1/acd, 48 atoms in the primitive cell, 36.84 Å³ per atom, 3.38 g/cm³", "Neighbours: Zn has 4 Br (1 at 2.43, 2 at 2.45 and 1 at 2.46 Å) [ZnBr₄ tetrahedron, angles 102 to 112°]. Br1 has 2 Zn at 2.45 Å (105° apart). Br2 has 2 Zn at 2.45 Å (115° apart). Br3 has 2 Zn at 2.43 and 2.46 Å (105° apart). The shortest Zn–Zn distance is 3.88 Å.", "DFT ends in this structure both from the starting structure and from a learned potential's guess.", "Formation energy: −0.915 eV per atom, from hcp Zn (space group P6_3/mmc) and solid Br₂ (space group Cmce).", "Magnetism: no moments survive from a start with parallel spins.", "Band gap (PBE): 3.49 eV, direct, at Γ."]}, "run_times": {"this_calculation": ["The learned potential PET-MAD, first guess at the structure, which DFT may not use (48 atoms): 23 s on 4 vCPUs (AMD EPYC).", "VASP, PBE single point, 2 runs (48 atoms, 9 k-points, spin-polarised, light settings): 4.7 to 4.9 min each on 32 vCPUs (Intel Xeon).", "The learned potential PET-OMat, finite-difference Hessian to precondition DFT's relaxation, 5 runs (48 atoms): 9 to 13 s each on 4 vCPUs (AMD EPYC), summing to 55 s.", "VASP, PBE relaxation, 5 runs (48 atoms): from 9.8 min (4 k-points, 3 steps) to 35 min (9 k-points, 10 steps) on 32 vCPUs, summing to 2.2 h.", "VASP, PBE single point with band energies (48 atoms, 2×2×2 k-mesh, bands at 18 k-points): 16 min on 32 vCPUs (Intel Xeon).", "Together these used 83 vCPU-hours."]}}